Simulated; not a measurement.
{"formula": "Tl2MnHf2Se6", "space_group": "C2/m", "property": "magnetic ground state among collinear orders", "method": {"name": "r²SCAN+rVV10", "program": "dft", "known_error": "On insulators without a U in our tests, it told rightly whether a magnet has a net moment or is an antiferromagnet in 124 of 135, missed measured ordered moments by 0.4 μB on average, and gave an order to 9 of 22 that really have none. Its competing phases and elements may have used any of our builds. Put on one zero, their energies agreed within 0.13 meV per atom in nine of ten, but about one magnetic run in fifty ended in another state."}, "notes": ["The moments are spins alone, and a site's is that within a sphere whose radius is about 0.4 of its atom's shortest bond.", "The values with spin–orbit coupling rest on a further run, with no atom moved and the spins started along c. All the others leave it out.", "Without a U, the gap in r²SCAN+rVV10 of a compound with moments on an open d shell can be several times too narrow.", "The nearest spins form triangles, whose three spins can't all be opposed. So a non-collinear order, which this search leaves out, may be lower."], "caution": "Some of these results are doubtful; see the notes after them.", "structure": {"cell": {"a": 6.649, "b": 11.492, "c": 8.069, "beta": 105.68}, "sites": [["Tl", "4g", 0, 0.1652, 0], ["Mn", "2c", 0, 0, 0.5], ["Hf", "4h", 0, 0.3324, 0.5], ["Se", "4i", 0.2763, 0, 0.3048], ["Se", "8j", 0.2349, 0.1683, 0.6964]], "relaxed_in": "r²SCAN+rVV10", "starting_structure": "a calculated one from the Alexandria database"}, "values": {"magnetic_order": "antiferromagnetic", "kind_of_order_is_decided_in_this_method": true, "net_moment_μB_per_formula_unit": 0.0, "site_moments_μB": {"Mn": [4.39, -4.39]}, "with_spin_orbit": {"sizes_of_spin_moments_μB": {"Mn": 4.39}}, "without_it_on_the_same_k_points": {"sizes_of_spin_moments_μB": {"Mn": 4.39}}, "list_of_orders": [{"order": "the ground state's order (spins opposed in 2/3 of the Mn–Mn pairs at 6.64 Å and none at 8.08 Å)", "energy_meV_per_magnetic_atom": -5.8}, {"order": "spins opposed in 2/3 of the Mn–Mn pairs at 6.64 Å and all at 8.08 Å", "energy_meV_per_magnetic_atom": -5.3}, {"order": "spins opposed in none of the Mn–Mn pairs at 6.64 Å and all at 8.08 Å", "energy_meV_per_magnetic_atom": -1.0}, {"order": "parallel spins", "energy_meV_per_magnetic_atom": 0}]}, "ground_state": {"method": "r²SCAN+rVV10", "program": "dft", "energy_above_hull_meV_per_atom": 10}, "notes_on_the_results": {"notes": ["By their coarse meshes of k-points, the list's energies can be several meV off.", "Spins are opposed in 2/3 of the Mn–Mn pairs at 6.64 Å and in none at 8.07 Å. The spins form alternating (110) layers, 5.6 Å apart. With its spins parallel, the net moment is 5.00 μB per formula unit, which counts the spin outside the spheres too.", "This is the lowest state found from six collinear starts. The list's distances and energies, per Mn, are from rougher runs with fewer k-points, on the structure relaxed from parallel spins. With the two compared states relaxed and with the full k-points, this state lies 2.2 meV per Mn below parallel spins."]}}